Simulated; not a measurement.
{"formula": "SrTiNi2", "space_group": "P4/mmm", "property": "optical response and colour of a metal", "method": {"name": "r²SCAN", "program": "dft", "known_error": "In our tests on 21 metals, its reflectance near 633 nm missed the measured one by 4 percentage points in the median, but by 19 to 28 in copper, TiN and AuAl₂, and in an earlier test by 38 in VN."}, "notes": ["The spectrum is that of independent particles, without local fields or spin–orbit coupling. The free electrons' damping isn't calculated, but taken as 0.1 eV. The transitions between bands are smeared by 0.1 eV, and their lifetimes, which would smooth peaks and dips, are left out.", "A reflectance is a flat surface's at normal incidence, and the colour is that of its mirror reflection in daylight. They and ε are means over polarisations. The film is free-standing and has that mean ε, and the sunlight is AM1.5G. The sphere is far smaller than the wavelength, and a value for a range is a mean over photon energy. The dip is the lowest clear local minimum from 390 to 750 nm, and its place is only rough.", "The lowest plasmon is taken as the first energy at which ε₁ rises through zero with an ε₂ under 2, or under 5 if that zero is sharp. The strongest peak of energy loss can lie far higher. Over 8 eV ε₁ often grazes zero, so the plasmon can be many eV wide, and another zero could have counted. Its energy hasn't been tested against measurement."], "values": {"unscreened_plasma_energy_of_free_electrons_eV": 3.8, "least_unscreened_plasma_energy_over_polarisations_eV": 2.53, "polarisation_of_plasmon_and_onset": "across c", "lowest_plasmon_eV": 11.8, "interband_onset_eV": null, "reflectance_percent": {"450 nm": 40, "550 nm": 53, "633 nm": 59, "650 nm": 60}, "permittivity_at_633_nm": {"ε1": -6.2, "ε2": 18}, "dip_in_reflectance": {"wavelength_nm": 460, "reflectance_percent": 40}, "interband_ε2": {"0.5 eV": 52, "0.75 eV": 54, "1 eV": 34, "1.25 eV": 23, "1.5 eV": 20, "2 eV": 17, "3 eV": 14, "5 eV": 4.5}, "plasmonic_quality_−ε1/ε2_at_633_nm": 0.35, "colour_CIELAB": {"L*": 78, "a*": 3, "b*": 12, "C*": 12}, "sunlight_absorbed_by_an_opaque_piece_percent": 42, "daylight_through_a_10_nm_film_percent": 32, "width_of_hyperbolic_range_eV": 0.0, "absorption_of_a_small_sphere_in_water_um2_per_um3": {"400 to 700 nm": 18, "700 to 1350 nm": 5.3}, "mean_interband_ε2_from_800_to_2500_nm": 37}, "structure": {"cell": {"a": 3.15, "c": 7.092}, "sites": [["Sr", "1a", 0, 0, 0], ["Ti", "1b", 0, 0, 0.5], ["Ni", "2h", 0.5, 0.5, 0.3253]], "relaxed_in": "r²SCAN", "starting_structure": "a guess, made by putting other elements into a structure that a learned potential had relaxed, and scaling its cell"}, "ground_state": {"method": "r²SCAN", "program": "dft", "energy_above_hull_meV_per_atom": 276, "magnetic_order": "none"}, "notes_on_the_results": {"notes": ["The free electrons' plasma energy is 3.80 eV (4.3 across c and 2.5 along c). The plasmon is given for light polarised across c, where the crystal conducts best. That polarisation's ε₁ first rises through zero at 2.57 eV, but with an ε₂ of 9.5 that is too damped to count as a plasmon. The lowest zero that is sharp, or has little loss, is the plasmon at 11.80 eV.", "Up to 8 eV, the mean ε₂ of the transitions between bands has local peaks of 58 at 0.6 eV and 14 at 3.2 eV. For light polarised across c, the ε₂ of the transitions between bands is already over 1 at 0.3 eV, the lowest energy that is looked at, so no onset is given. A clear window, in which it stays under 1 just above the plasmon, is looked for only where the plasmon lies under 5 eV.", "At 633 nm, by axis, ε is −3.2 + 17i across c and −12 + 18i along c. Depending on the polarisation, it reflects 55% across c and 68% along c, a contrast of 12 points by the unrounded values.", "Between 0.5 and 5 eV, a small sphere of it in water absorbs with its most prominent peak at 2.54 eV, where its cross-section for each volume is 24 μm² per μm³ and ε is −0.40 + 9.6i for the polarisation that absorbs most. By 5 eV that cross-section has risen further, to 121. The sphere's plasmon needs ε₁ near −3.5 and a small ε₂.", "From 0.37 eV to 1.73 eV, ε₁ is negative for one polarisation and positive for another, and that is the widest of several such stretches. But to count as hyperbolic it has to be larger in size than ε₂ in both, and no such range is 0.05 eV wide. Within that stretch it comes nearest at 1.16 eV, where ε is −20 + 28i across c and 15 + 24i along c."]}, "run_times": {"this_property": ["r²SCAN single point with independent-particle optics (4 atoms, 784 k-points, 196-point k-mesh for the optics, 73 bands, k·p interpolation between the k-points): 49 s on 4 vCPUs (AMD EPYC)."]}}